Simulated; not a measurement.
{"property": "core-level binding energies and their shifts (XPS)", "surface": "bare Co(0001)", "species": "N2O (nitrous oxide), adsorbed whole. 1 of its N is bonded to 3 Co of the surface; its O is bonded to 1 Co of the surface; 1 of its N is bonded to 1 Co of the surface.", "structure_from": "r²SCAN+rVV10 in our DFT code relaxed it, after a search with a learned potential. It's the lowest structure found in which the adsorbate stays whole, but the search also met a lower product of a reaction. In that functional it lies at -0.91 eV from the clean slab and the free adsorbate.", "series": ["Core levels after adsorption of oxidants on bare Co(0001), changing the oxidant", "Core levels after adsorption of N2O on the close-packed faces of bare metals, changing the metal", "Core levels after adsorption of N2O on the metals, nitrides and oxides that meet in selective deposition, changing the surface"], "slab": "The slab was cut from the bulk crystal, with 4 atomic layers. The lowest 2 are held at the bulk's places. Here its cell has 64 Co, 2 N and O in all, on 0.84 nm², which makes 1.19 of the added species per nm².", "definition": "A binding energy is the energy that takes one electron out of that atom's core shell, with the other electrons relaxed and the nuclei held, as in the main line of an X-ray photoelectron spectrum (XPS). It counts from the Fermi level. For a shift from a gas, the clean face's work function is added. A shift is this line less the other, so that a positive one is a higher binding energy. Its initial-state part is the change in the depth of the shell's Kohn–Sham level without a hole, and its final-state part is the rest, which is negative where the hole is better screened. Satellites, multiplets and vibrations are left out.", "method": "Plane-wave PAW DFT in VASP 6.6.1, in r²SCAN, RPBE and PBEsol, all on that one structure, with a cutoff of 450 eV, real-space projectors, Gaussian smearing of 0.15 eV, a shifted 3×3 mesh, and the Coulomb kernel cut off across the vacuum. The PAW files are Co, N_GW and O. Each energy is the difference of two self-consistent total energies, with and without the hole (ΔSCF). The hole is spherical and has no spin, and the rest of the core is frozen. The runs are spin-polarised, with a free moment. The electron goes to the Fermi level. Our own classical correction, for a charge and its mirror image with the calculated dipole, takes out the repulsion of the hole's periodic images. Charges are Bader's, from critic2, and count the hole's own. They're only a rough guide to a shift, since a hole makes its atom's basin swell, and the border between two atoms of one element moves easily. So a species' gain of Bader electrons overstates what the hole draws from the slab, most of all where its atom is bonded to the surface. A bond here is a distance within about 0.4 Å of the sum of two covalent radii.", "scale": "The calculation gives only differences, so each functional is made to match one measured line of each element, which no shift depends on: O 1s at 539.9 eV in H2O gas (as given by Ozaki et al., 2016); N 1s at 405.52 eV in NH3 gas (as given by Jana and Herbert, 2023); Co 2p3/2 at 778.06 eV from the Fermi level in CoTe₂ (as given by Shelke et al., 2025).", "known_errors": "Our lab check was on faces of metals, clean and with atoms or small molecules. r²SCAN missed 19 measured shifts of the substrate's own top atoms by 0.07 eV on average, or 20% of their mean size (RPBE by 0.06 eV and PBEsol by 0.06 eV), and by 0.1 at most, and had the right sign in 15 of the 15 of 0.2 eV or more. It missed 34 binding energies by 0.20 eV on average, or 0.05% (RPBE by 0.26 eV and PBEsol by 0.27 eV), and by 0.7 at most. In a change of those from one species or surface to another it missed by 0.29 eV, or 23% of the changes' mean size. That met our own marks. The scale of Co is set in a metallic crystal, and carries over to other materials less well. On such scales r²SCAN's binding energies of gases were off from measurements by -0.1 to +0.1 eV for Sn, -1.2 to -0.3 eV for Ti, -1.1 to -0.3 eV for Cr, +0.3 to +0.4 eV for Fe and +0.2 to +0.9 eV for Co (at most 0.3%), and no other element was tested. A distance between such a line and another element's has that error too, and shifts between like compounds should be surer. On the molecules by which we chose the PAW files, r²SCAN's shifts differed on average from those of all-electron PySCF, whose whole core relaxes, by 0.03 eV for O (2%; 8 molecules; 0.05 eV in the final-state part alone), 0.04 eV for N (1%; 8 molecules; 0.02 eV in the final-state part alone) and 0.04 eV for Co (5%; 2 molecules; 0.17 eV in the final-state part alone). In tests on Al, Cu or Ru, a line moved by 0.02 eV on average and 0.07 at most with the holes twice as far apart, at the same coverage (6 holes, in PBEsol); by 0.01 eV on average and 0.02 at most with a finer k-mesh (6 holes, in PBEsol); by 0.04 eV on average and 0.14 at most with a cutoff of 600 eV and exact projectors (6 holes, in r²SCAN). At the top of a tall species the holes' distance moved one by 0.11 eV. No thicker slab of a metal was tested. No shift of a surface species from a free molecule was checked against measurements, and such a one also has the error of the face's vacuum level. The lines are for this coverage, and include the field of the species in the other cells. In three PBEsol tests outside metals, a quarter of the coverage moved a line by 0.14 to 0.37 eV, or 14 to 27% of the species' change to the vacuum level. A line also depends on its structure: bonds 0.02 Å shorter moved one molecule's Hf 4f by 0.22 eV.", "substrate": {"about": "Its own lines are of a hole in a supercell of 36 atoms of the bulk crystal, at the slab's calculated lattice. The scales' crystals have lattices of their own, so even a pure metal's line can differ a little from the one that sets its scale.", "binding_energy_eV": {"Co 2p3/2": {"r²SCAN": 778.42, "RPBE": 778.29, "PBEsol": 778.35}}, "clean_face's_work_function_eV": {"r²SCAN": 5.01, "RPBE": 4.78, "PBEsol": 5.1}, "work_function_with_the_species_in_r²SCAN_eV": 5.43}, "lines": [{"line": "O 1s", "atom": "O1", "which_is": "O in N2O, bonded to N, and to Co of the surface", "atoms_like_it_with_itself": 1, "bond_lengths_ang": {"N": [1.37], "surface Co": [1.86]}, "height_over_the_clean_face's_outermost_heavy_atom_ang": 2.0, "binding_energy_eV": {"r²SCAN": 530.1, "RPBE": 530.18, "PBEsol": 530.35}, "shifts": [{"from": "free N2O's O bonded to N", "eV": {"r²SCAN": -6.69, "RPBE": -6.68, "PBEsol": -6.36}, "initial-state_part_in_r²SCAN_eV": -1.49, "final-state_part_in_r²SCAN_eV": -5.2}], "in_r²SCAN": {"bader_charge_without_and_with_the_hole_e": [-0.64, -0.47], "species'_gain_of_bader_electrons_with_the_hole": 0.76, "moment_without_and_with_the_hole_muB": [0.12, 0.02], "correction_for_the_hole's_images_already_included_eV": -0.01}}, {"line": "N 1s", "atom": "N2", "which_is": "N in N2O, bonded to N, and to 3 Co of the surface", "atoms_like_it_with_itself": 1, "bond_lengths_ang": {"N": [1.3], "surface Co": [1.87, 1.92, 2.0]}, "height_over_the_clean_face's_outermost_heavy_atom_ang": 1.3, "binding_energy_eV": {"r²SCAN": 397.76, "RPBE": 397.83, "PBEsol": 398.05}, "shifts": [{"from": "free N2O's N bonded to N", "eV": {"r²SCAN": -5.75, "RPBE": -5.66, "PBEsol": -5.31}, "initial-state_part_in_r²SCAN_eV": -0.44, "final-state_part_in_r²SCAN_eV": -5.31}], "in_r²SCAN": {"bader_charge_without_and_with_the_hole_e": [-0.66, -0.82], "species'_gain_of_bader_electrons_with_the_hole": 0.89, "correction_for_the_hole's_images_already_included_eV": 0.0}}, {"line": "N 1s", "atom": "N3", "which_is": "N in N2O, bonded to N and O, and to Co of the surface", "atoms_like_it_with_itself": 1, "bond_lengths_ang": {"N": [1.3], "O": [1.37], "surface Co": [2.09]}, "height_over_the_clean_face's_outermost_heavy_atom_ang": 2.0, "binding_energy_eV": {"r²SCAN": 399.18, "RPBE": 399.23, "PBEsol": 399.4}, "shifts": [{"from": "free N2O's N bonded to N and O", "eV": {"r²SCAN": -8.41, "RPBE": -8.18, "PBEsol": -7.88}, "initial-state_part_in_r²SCAN_eV": -2.84, "final-state_part_in_r²SCAN_eV": -5.57}], "in_r²SCAN": {"bader_charge_without_and_with_the_hole_e": [0.07, -0.29], "species'_gain_of_bader_electrons_with_the_hole": 0.95, "correction_for_the_hole's_images_already_included_eV": 0.0}}, {"line": "Co 2p3/2", "atom": "Co4", "which_is": "surface Co bonded to 9 Co, and to 2 N of the species", "atoms_like_it_with_itself": 1, "bond_lengths_ang": {"Co": "2.39 to 2.64", "species N": [2.0, 2.09]}, "height_over_the_clean_face's_outermost_heavy_atom_ang": 0.0, "doubt": "The atom has a moment, so its measured line is split by the hole's spin, and this is only about the mean of those parts.", "binding_energy_eV": {"r²SCAN": 778.26, "RPBE": 778.15, "PBEsol": 778.21}, "shifts": [{"from": "the substrate's own line", "eV": {"r²SCAN": -0.15, "RPBE": -0.14, "PBEsol": -0.14}, "initial-state_part_in_r²SCAN_eV": -0.14, "final-state_part_in_r²SCAN_eV": -0.01}], "in_r²SCAN": {"bader_charge_without_and_with_the_hole_e": [0.21, 0.07], "moment_without_and_with_the_hole_muB": [1.74, 0.45], "correction_for_the_hole's_images_already_included_eV": 0.0}}, {"line": "Co 2p3/2", "atom": "Co5", "which_is": "surface Co bonded to 9 Co, and to O of the species", "atoms_like_it_with_itself": 1, "bond_lengths_ang": {"Co": "2.43 to 2.64", "species O": [1.86]}, "height_over_the_clean_face's_outermost_heavy_atom_ang": 0.3, "doubt": "The atom has a moment, so its measured line is split by the hole's spin, and this is only about the mean of those parts.", "binding_energy_eV": {"r²SCAN": 778.45, "RPBE": 778.23, "PBEsol": 778.28}, "shifts": [{"from": "the substrate's own line", "eV": {"r²SCAN": 0.03, "RPBE": -0.06, "PBEsol": -0.07}, "initial-state_part_in_r²SCAN_eV": 0.13, "final-state_part_in_r²SCAN_eV": -0.1}], "in_r²SCAN": {"bader_charge_without_and_with_the_hole_e": [0.28, 0.14], "moment_without_and_with_the_hole_muB": [1.98, 0.59], "correction_for_the_hole's_images_already_included_eV": 0.0}}, {"line": "Co 2p3/2", "atom": "Co6", "which_is": "surface Co bonded to 9 Co, and to N of the species", "atoms_like_it_with_itself": 2, "bond_lengths_ang": {"Co": "2.46 to 2.54", "species N": [1.92]}, "height_over_the_clean_face's_outermost_heavy_atom_ang": 0.2, "doubt": "The atom has a moment, so its measured line is split by the hole's spin, and this is only about the mean of those parts.", "binding_energy_eV": {"r²SCAN": 778.35, "RPBE": 778.18, "PBEsol": 778.23}, "shifts": [{"from": "the substrate's own line", "eV": {"r²SCAN": -0.06, "RPBE": -0.11, "PBEsol": -0.12}, "initial-state_part_in_r²SCAN_eV": -0.02, "final-state_part_in_r²SCAN_eV": -0.04}], "in_r²SCAN": {"bader_charge_without_and_with_the_hole_e": [0.22, 0.08], "moment_without_and_with_the_hole_muB": [1.85, 0.5], "correction_for_the_hole's_images_already_included_eV": 0.0}}], "agreement_of_the_functionals": {"shifts_whose_sign_they_agree_on": 4, "shifts_whose_sign_they_disagree_on": 0, "other_shifts_within_0.1_eV_of_zero_in_one_or_more": 2, "their_mean_span": "0.24 eV, or 7% of the shifts' mean size"}, "clean_face's_top_atoms'_binding_energies_in_r²SCAN_eV": ["Co bonded to 9 Co, 0.0 Å deep: 778.28", "Co bonded to 12 Co, 1.9 Å deep: 778.47"], "structure": {"about": "In Å, with z along the outward normal. The atoms with lines are numbered, and the rest of the species and the slab's nearest atoms follow.", "cell_ang": [[9.853, 0.0, 0.0], [-4.927, 8.533, 0.0], [0.0, 0.0, 19.0]], "atoms": ["O1 0.00 0.00 0.00", "N2 2.02 0.63 -0.67", "N3 0.98 0.96 0.02", "Co4 0.83 1.58 -1.97", "Co5 -0.40 -0.69 -1.68", "Co6 3.32 1.48 -1.80", "Co 2.15 -0.72 -1.97", "Co -0.36 2.19 -3.96", "Co -0.38 3.64 -2.03", "Co 2.11 2.18 -3.91", "Co 0.84 0.04 -3.86", "Co -1.59 -2.78 -2.03", "Co 2.11 3.66 -2.04", "Co -1.62 1.48 -2.04", "Co -2.82 -0.66 -2.03", "Co 4.55 3.61 -2.02", "Co 5.78 1.47 -2.02", "Co 0.88 -2.78 -2.05", "Co 4.61 -0.67 -2.04", "Co 3.32 0.07 -3.90", "Co 4.55 2.18 -3.92", "Co -0.38 -2.05 -3.93", "Co -1.59 0.05 -3.92", "Co 0.86 4.32 -3.95", "Co 3.33 4.33 -3.97", "Co 5.79 0.06 -3.96"]}, "run_times": ["the ground state of a slab in VASP, in PBEsol and then RPBE and then r²SCAN (67 atoms): 3,149 s on 16 vCPUs (AMD EPYC).", "a core hole of a slab in VASP, in PBEsol and then RPBE and then r²SCAN, 6 runs (67 atoms): 3,148 to 6,536 s each on 16 vCPUs (AMD EPYC, Intel Xeon)."]}